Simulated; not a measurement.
{"fragment": "Al(acac)I", "formula": "AlC5H7O2I", "abbreviations": {"acac": "acetylacetonate, C5H7O2"}, "face": "CoAl(110)", "about": "Part of a network of reactions for the thermal atomic layer deposition of CoAl on itself. The slab was cut from the crystal at rev-vdW-DF2's lattice (a = 2.839 Å), and is 6.2 Å thick, with its lowest 50% of atoms held and Al and Co outermost. It's the face that NiAl and RhAl have lowest in rev-vdW-DF2, and its surface energy is 5% above that of CoAl's own lowest, (210), at the middle of the film's range of chemical potentials. In rev-vdW-DF2's tests of this slab with Cl, CO and an adatom, a finer k-mesh than the energies' moved an energy of adsorption by up to 0.02 eV (0.8%), a wider cell (where the site was the same) by 0.006 eV (0.3%), and more held layers by 0.04 eV (1.9%), where the percentages are of those energies' mean size. The clean slab has no moment in rev-vdW-DF2, but r²SCAN+rVV10 has a magnetic state that is 41 meV an atom lower, which isn't used.", "method": "Plane-wave PAW DFT. rev-vdW-DF2 made the structures and vibrations, from starts that learned potentials proposed, and r²SCAN+rVV10, optB88-vdW and RPBE are single points on those structures. optB88-vdW is close kin to rev-vdW-DF2, so their agreement shows little, and RPBE has no dispersion, so it binds large fragments too weakly. A star marks what is adsorbed. Each fragment is alone in its cell on a clean face, where a film that grows is crowded and rough. Energies are electronic, with no zero-point energy unless they say so. The slab is Al32Co32, with its lowest 32 atoms held, in a cell of 0.91 nm² by 25 Å, with a dipole correction. Its k-mesh is 2×2 shifted for structures and 3×3 shifted for energies, which are extrapolated from a Gaussian smearing of 0.2 eV. Each energy had a search for lower electronic states. rev-vdW-DF2's also tested for a magnet, and the other methods have spin only where it found one. Free molecules and solids were relaxed in rev-vdW-DF2 too, in cells and meshes of their own, and each method has one cutoff for them and the slab. Atoms count as bonded within 1.22 times the sum of their covalent radii plus 0.1 Å, and hollows of different stacking aren't told apart. Wavenumbers are with the slab held still, so by the reduced mass the stretch of a bond to one of its atoms is too low, by up to about half where that atom is much the lighter.", "search": "The learned potential PET-MAD relaxed 112 starts, which were made by docking it at random sites. It then tried 96 changes to the lowest. Another learned potential relaxed 144 more starts. DFT relaxed 6 of the proposed structures.", "known_errors": ["Against 9 binding energies of H, O and small molecules on Ru, Rh and Ir, derived from measurements, the mean absolute error was 0.33 eV (29% of the mean size) in rev-vdW-DF2, 0.49 (43%) in r²SCAN+rVV10, 0.33 (29%) in optB88-vdW and 0.29 (25%) in RPBE. In rev-vdW-DF2, all of them were too strong. RPBE's error is mostly that of NH₃ and two alkanes, which it binds too weakly or not at all. In rev-vdW-DF2, 7 differences between them of over 0.2 eV (0.61 on average) were 25% off, and 100% had the right sign. So rev-vdW-DF2 missed our pass mark (0.2 eV and 25%, with differences under 50% off and 85% right in sign). Trends between faces are barely tested. No measured case had a halogen, a precursor or a large ligand, or was on Mo or a compound.", "In all 26 whole reactions that were checked against tabulated enthalpies (of metal halides, carbonyls and RuO₄), all four methods put the way from the gaseous precursor to the film too far uphill, by a mean 1.6 to 1.9 eV a molecule (47% to 57% of the mean size). Their spread doesn't show this error, and how it's shared among the steps is unknown.", "A random 75 early fragments were searched again, about three times as hard and from another seed. In rev-vdW-DF2 that found a state over 0.1 eV lower (3% of a mean formation energy) in 6 of them, by at most 0.8 eV. The larger ones among them had had about 50 to 65 starts on PET-MAD, where later ones have 112."], "first_starts_that_became_something_else_on_PET-MAD": {"Al(acac)* + I*": 26, "AlH(CH3C(O)CC(CH3)O)I*": 2, "AlO(CH3CCC(CH3)O)I* + H*": 1, "Al(cyclo[C(CH3)(O)C(CH3)(O)CH])I*": 1, "others": 3}, "formation_energy_eV": {"reaction": "Al(solid) + 5 CH4(g) + 2 H2O(g) + HI(g) → Al(acac)I* + 9 H2(g)", "rev-vdW-DF2": 0.27, "r²SCAN+rVV10": 0.59, "optB88-vdW": -0.1, "RPBE": 2.54, "range": "2.64 eV, 302% of their mean size (0.69 eV without RPBE)", "signs": "differ"}, "in_rev-vdW-DF2": {"bonded": "Al to 1 Co; I to 1 Co", "bonds_to_the_slab_Å": {"Al1–Co(s)": [2.27], "I16–Co(s)": [2.7]}, "own_bonds_Å": {"C2–C6": 1.49, "Al1–O7": 1.84, "C6–O7": 1.3, "C6–C8": 1.4, "C8–C10": 1.4, "C10–C11": 1.49, "Al1–O15": 1.84, "C10–O15": 1.3, "Al1–I16": 2.73}, "bader_charge_e": 0.59, "bader_charges_e": {"Al1": 2.13, "C2": 0.01, "C6": 0.71, "O7": -1.31, "C8": -0.05, "C10": 0.71, "C11": 0.01, "O15": -1.31, "I16": -0.57}, "work_function_eV": {"clean": 5.0, "with_it": 3.88}, "d_band_centre_of_the_bonded_atoms_when_clean_eV": -0.72, "largest_move_of_a_slab_atom_Å": 0.13, "wavenumbers_cm-1": "24 28 33 48 61 80 93 112 116 126 164 165 169 258 273 365 377 406 521 528 604 631 687 789 932 933 998 1006 1008 1014 1170 1280 1334 1342 1353 1404 1409 1421 1424 1504 1518 2894 2902 2991 2991 3053 3055 3119", "poses_and_their_eV_above_it_on_the_structures_mesh": [["Al to 1 Co; I to 1 Co", 0.0], ["Al to 2 Al and 1 Co; I to 2 Al and 1 Co", 0.05], ["Al to 2 Al and 1 Co; C to 1 Co (×2); O to 1 Al (×2); C to 1 Al and 1 Co", 0.11]], "structure_Å": "Al1 0.00 0.00 2.06; C2 0.70 -3.55 3.92; H3 0.08 -4.25 4.49; H4 1.63 -3.33 4.48; H5 1.02 -4.03 2.97; C6 0.00 -2.28 3.59; O7 0.74 -1.35 3.07; C8 -1.38 -2.13 3.81; H9 -1.93 -2.97 4.23; C10 -2.06 -0.92 3.62; C11 -3.50 -0.76 3.98; H12 -4.09 -0.62 3.05; H13 -3.90 -1.63 4.52; H14 -3.64 0.15 4.58; O15 -1.51 0.14 3.10; I16 1.51 2.20 2.63; Co(s) -0.04 -0.01 -0.21; Co(s) 1.62 2.33 -0.07"}, "doubts": ["Some of these results are doubtful; see the notes after them."], "notes_on_the_results": {"doubts": ["It has a pose 0.30 eV lower in rev-vdW-DF2 that counts as broken, though its Al–I distance is only 3.44 Å, so its energy depends on where a bond is taken to end.", "In DFT 1 of its 6 starts didn't stay whole, and the lowest of those became Al(acac)* + I*, so this minimum may be a high and short-lived one, whose energy is no guide to how strongly the face binds it."]}, "run_times": ["a search for a fragment's poses with the learned potential PET-MAD (80 atoms): 779 s on 16 vCPUs (AMD EPYC).", "relaxations with a learned potential, and not DFT (80 atoms): 23 s on one shared H100.", "rev-vdW-DF2 relaxation of a slab, 7 runs (64 to 80 atoms): 17 to 713 s each on 16 vCPUs (AMD EPYC, Intel Xeon).", "rev-vdW-DF2 single point on a slab, with a search for lower electronic states, 4 runs (64 to 80 atoms): 11 to 505 s each on 16 vCPUs (AMD EPYC, Intel Xeon).", "r²SCAN+rVV10 single point on a slab, with a search for lower electronic states, 2 runs (64 to 80 atoms): 66 to 249 s each on 16 vCPUs (AMD EPYC, Intel Xeon).", "optB88-vdW single point on a slab, with a search for lower electronic states, 2 runs (64 to 80 atoms): 23 to 27 s each on 16 vCPUs (AMD EPYC).", "RPBE single point on a slab, with a search for lower electronic states, 2 runs (64 to 80 atoms): 18 to 65 s each on 16 vCPUs (AMD EPYC, Intel Xeon).", "rev-vdW-DF2 force constants of an adsorbate by finite differences in the DFT code, 3 runs (80 atoms): 309 to 519 s each on 16 vCPUs (AMD EPYC, Intel Xeon)."]}